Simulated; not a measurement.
{"formula": "Mg3Si2O5(OH)4", "space_group": "P31m", "property": "dielectric response", "method": {"name": "r²SCAN perturbation theory for the field, and r²SCAN+rVV10 finite displacements for the vibrations, at 0 K", "program": "dft"}, "notes": ["Harmonic stretches of bonds to H lie several per cent above the real ones.", "Any group that turns in the real crystal, and would add to the static permittivity, is held here in one orientation.", "The indices and the reflectance, at normal incidence, hold well below the gap and above the vibrations, and the polarisability is by Clausius and Mossotti's relation. A single permittivity is a mean over directions, and the single index and the reflectance follow from the mean electronic permittivity. The principal indices are listed lowest first, and the birefringence is their spread.", "Tensors have x along a and y in the plane of a and b, and a Born tensor is that of the atom at its site's listed position, with a row for each direction of the field. An element's sites are numbered in the structure's order.", "The listed frequencies are harmonic, at Γ and transverse, with each degenerate set given once. Stability away from Γ wasn't calculated.", "The static permittivity is for a cell that keeps its shape, so it leaves out any part from a piezoelectric strain.", "The remaining notes are on the crystal's structure and ground state.", "The gap in r²SCAN+rVV10 is typically 20 to 30% too narrow, by our tests."], "structure": {"cell": {"a": 5.302, "c": 7.216}, "sites": [["Mg", "3c", 0.3316, 0, 0], ["H", "1a", 0, 0, 0.2891], ["H", "3c", 0.6527, 0, 0.7329], ["Si", "2b", "1/3", "2/3", 0.3837], ["O", "1a", 0, 0, 0.1562], ["O", "2b", "1/3", "2/3", 0.1629], ["O", "3c", 0.5076, 0, 0.4675], ["O", "3c", 0.6656, 0, 0.8657]], "relaxed_in": "r²SCAN+rVV10", "starting_structure": "a measured one from the Crystallography Open Database"}, "values": {"static_permittivity": 5.31, "electronic_permittivity": 2.45, "ionic_permittivity": 2.86, "refractive_index": 1.57, "principal_refractive_indices": [1.561, 1.567, 1.567], "birefringence": 0.006, "reflectance_below_the_gap": 0.049, "electronic_polarisability_Å3_per_formula_unit": 13.7, "static_permittivity_tensor": [[5.95, 0, 0], [0, 5.95, 0], [0, 0, 4.03]], "electronic_permittivity_tensor": [[2.46, 0, 0], [0, 2.46, 0], [0, 0, 2.44]], "born_charges_e": [{"site": "Mg", "mean": 1.97, "tensor": [[2.0, 0, 0.02], [0, 2.04, 0], [0.06, 0, 1.88]]}, {"site": "H1", "mean": 0.33, "tensor": [[0.46, 0, 0], [0, 0.46, 0], [0, 0, 0.08]]}, {"site": "H2", "mean": 0.45, "tensor": [[0.37, 0, 0.09], [0, 0.37, 0], [0.12, 0, 0.6]]}, {"site": "Si", "mean": 3.19, "tensor": [[3.43, -0.01, 0], [0.01, 3.43, 0], [0, 0, 2.72]]}, {"site": "O1", "mean": -1.32, "tensor": [[-1.49, 0, 0], [0, -1.49, 0], [0, 0, -1.0]]}, {"site": "O2", "mean": -1.66, "tensor": [[-1.54, 0, 0], [0, -1.54, 0], [0, 0, -1.89]]}, {"site": "O3", "mean": -1.75, "tensor": [[-1.08, 0, -0.06], [0, -2.78, 0], [-0.09, 0, -1.4]]}, {"site": "O4", "mean": -1.36, "tensor": [[-1.37, 0, -0.05], [0, -1.39, 0], [-0.03, 0, -1.33]]}], "infrared_active_frequencies_cm-1": [111, 131, 209, 237, 283, 307, 321, 353, 372, 392, 421, 434, 445, 469, 491, 504, 542, 612, 628, 690, 712, 720, 780, 949, 1057, 3797, 3815, 3850], "permittivity_that_each_adds": [0.01, 0.01, 0.0, 0.11, 0.01, 0.15, 0.04, 0.0, 0.08, 0.08, 0.04, 1.32, 0.08, 0.01, 0.0, 0.0, 0.23, 0.26, 0.04, 0.0, 0.0, 0.0, 0.0, 0.28, 0.08, 0.0, 0.01, 0.0], "other_optical_frequencies_cm-1": [336, 386, 480, 768, 976, 1058], "highest_polar_longitudinal_frequency_cm-1": 3851}, "measured": ["Measured on Mg3Si2O5(OH)4 (chrysotile): refractive index 1.53 (at 589 nm, single value listed).", "Measured on Mg3Si2O5(OH)4 (serpentine): refractive index 1.56 (at 589 nm, single value for birefringent mineral).", "Measured on Mg3Si2O5(OH)4 (antigorite): refractive index 1.57 (single crystal, at 589 nm, mean index).", "Measured: size of the birefringence 0.008 (lizardite, at 589 nm).", "Measured on Mg3Si2O5(OH)4 (serpentine): static permittivity 11.48 (natural mineral)."], "ground_state": {"method": "r²SCAN+rVV10", "program": "dft", "energy_above_hull_meV_per_atom": 0, "magnetic_order": "none"}, "notes_on_the_results": {"notes": ["Of the 2.86 that the ions add to the mean permittivity, 1.32 comes from the vibration at 434 cm⁻¹ (kinetic energy 55% O and 37% Mg), 0.28 from that at 949 cm⁻¹ (75% O and 25% Si) and 0.26 from that at 612 cm⁻¹ (88% H). The lowest vibration that adds 0.1 or more is at 237 cm⁻¹ (64% O, 17% Mg and 16% Si), and adds 0.11. The polar vibrations' mean frequency, weighted by what each adds and taken over inverse squares, is 437 cm⁻¹. That leaves out those under 237 cm⁻¹, which together add only 0.02.", "The lowest optical vibration's kinetic energy is 100% O, and the highest one's 94% H."], "on_the_method": {"known_error": "In our tests against measurements, in r²SCAN, electronic permittivities of main-group and closed-shell compounds were typically 4% too high (65 crystals), and static ones under 20 were 4% off (85, mostly measured at room temperature), but no tested crystal was molecular or hydrogen-bonded."}}, "run_times": {"this_property": ["r²SCAN+rVV10 finite-difference Γ-point phonons with their ground state (18 atoms, 81 k-points): 48 s on 16 vCPUs (AMD EPYC).", "r²SCAN DFPT permittivity and Born charges with their ground state (18 atoms, 81 k-points, further k-points of its own for the field's response): 11 s on 4 vCPUs (AMD EPYC 9R45).", "Together these used 14 vCPU-minutes."]}}